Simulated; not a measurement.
{"formula": "C20H14MnO10", "space_group": "P-1", "property": "electric field gradients and quadrupole couplings", "method": {"name": "r²SCAN+rVV10", "program": "dft", "known_error": "In our tests on 74 crystals, none a known magnet or with a U, 83 quadrupole couplings lay typically 10% from the measured ones, but small ones can be far off, and in four salts with nearly degenerate d orbitals Fe's Mössbauer splittings were mostly 1.6 to 3 times too large."}, "notes": ["The gradients are for atoms at rest. Vzz is the tensor's principal value of largest size. A coupling is the size of eQVzz/h, for the isotope's tabulated quadrupole moment Q (Stone, IAEA, INDC(NDS)-0833, 2021). A site's number counts its element's sites in the structure's order.", "The gradients are those of the magnetic state, whose order, uneven filling of the orbitals or slight distortion can give a site a gradient or an asymmetry that the structure's symmetry forbids. Where it makes a site's atoms differ, the largest is given. An NQR line leaves out the hyperfine field of that order, which would split it.", "Our tests had no ²H. Where water or a CH₃, NH₃ or NH₄ group turns, a measured coupling is an average, and can be far smaller.", "The remaining notes are on the crystal's structure and ground state.", "Without a U, the gap in r²SCAN+rVV10 of a compound with moments on an open d shell can be several times too narrow.", "r²SCAN+rVV10 can choose the wrong magnetic order, or give one to a crystal that really has none."], "caution": "Some of these results are doubtful; see the notes after them.", "values": {"sites": {"Mn": {"Vzz_1e21_V_per_m2": 4.96, "asymmetry": 0.72, "Vzz_axis": "at 73° to its shortest bond (to O)", "isotope": "55Mn", "quadrupole_coupling_size_MHz": 39.6, "highest_NQR_line_MHz": 11.0}, "H1": {"Vzz_1e21_V_per_m2": 3.21, "asymmetry": 0.12, "isotope": "2H", "quadrupole_coupling_size_MHz": 0.222, "highest_NQR_line_MHz": 0.173}, "H2": {"Vzz_1e21_V_per_m2": 3.06, "asymmetry": 0.11, "isotope": "2H", "quadrupole_coupling_size_MHz": 0.212, "highest_NQR_line_MHz": 0.165}, "H3": {"Vzz_1e21_V_per_m2": 2.82, "asymmetry": 0.07, "isotope": "2H", "quadrupole_coupling_size_MHz": 0.195, "highest_NQR_line_MHz": 0.149}, "H4": {"Vzz_1e21_V_per_m2": 2.75, "asymmetry": 0.07, "isotope": "2H", "quadrupole_coupling_size_MHz": 0.19, "highest_NQR_line_MHz": 0.146}, "H5": {"Vzz_1e21_V_per_m2": 2.9, "asymmetry": 0.06, "isotope": "2H", "quadrupole_coupling_size_MHz": 0.2, "highest_NQR_line_MHz": 0.153}, "H6": {"Vzz_1e21_V_per_m2": 2.72, "asymmetry": 0.04, "isotope": "2H", "quadrupole_coupling_size_MHz": 0.188, "highest_NQR_line_MHz": 0.143}, "H7": {"Vzz_1e21_V_per_m2": 2.67, "asymmetry": 0.05, "isotope": "2H", "quadrupole_coupling_size_MHz": 0.185, "highest_NQR_line_MHz": 0.141}, "C1": {"Vzz_1e21_V_per_m2": -3.52, "asymmetry": 0.38}, "C2": {"Vzz_1e21_V_per_m2": 3.14, "asymmetry": 0.28}, "C3": {"Vzz_1e21_V_per_m2": 2.89, "asymmetry": 0.06}, "C4": {"Vzz_1e21_V_per_m2": 2.37, "asymmetry": 0.35}, "C5": {"Vzz_1e21_V_per_m2": -4.01, "asymmetry": 0.4}, "C6": {"Vzz_1e21_V_per_m2": 4.67, "asymmetry": 0.13}, "C7": {"Vzz_1e21_V_per_m2": 2.1, "asymmetry": 0.26}, "C8": {"Vzz_1e21_V_per_m2": -1.51, "asymmetry": 0.87}, "C9": {"Vzz_1e21_V_per_m2": 3.46, "asymmetry": 0.15}, "C10": {"Vzz_1e21_V_per_m2": 3.85, "asymmetry": 0.21}, "O1": {"Vzz_1e21_V_per_m2": -11.6, "asymmetry": 0.87, "isotope": "17O", "quadrupole_coupling_size_MHz": 7.18, "highest_NQR_line_MHz": 1.94}, "O2": {"Vzz_1e21_V_per_m2": -13.2, "asymmetry": 0.46, "isotope": "17O", "quadrupole_coupling_size_MHz": 8.2, "highest_NQR_line_MHz": 2.37}, "O3": {"Vzz_1e21_V_per_m2": 15.0, "asymmetry": 0.06, "isotope": "17O", "quadrupole_coupling_size_MHz": 9.28, "highest_NQR_line_MHz": 2.78}, "O4": {"Vzz_1e21_V_per_m2": -12.5, "asymmetry": 0.62, "isotope": "17O", "quadrupole_coupling_size_MHz": 7.76, "highest_NQR_line_MHz": 2.19}, "O5": {"Vzz_1e21_V_per_m2": -12.7, "asymmetry": 0.67, "isotope": "17O", "quadrupole_coupling_size_MHz": 7.87, "highest_NQR_line_MHz": 2.2}}}, "structure": {"cell": {"a": 6.58, "b": 6.721, "c": 10.326, "alpha": 94.7, "beta": 90.73, "gamma": 112.52}, "sites": [["Mn", "1a", 0, 0, 0], ["H", "2i", 0.1253, 0.6791, 0.9226], ["H", "2i", 0.1321, 0.4198, 0.0755], ["H", "2i", 0.0893, 0.6876, 0.4589], ["H", "2i", 0.1655, 0.6853, 0.6962], ["H", "2i", 0.1567, 0.1937, 0.3752], ["H", "2i", 0.2233, 0.7068, 0.233], ["H", "2i", 0.4573, 0.2514, 0.2225], ["C", "2i", 0.2274, 0.1916, 0.756], ["C", "2i", 0.2519, 0.7105, 0.4969], ["C", "2i", 0.2951, 0.71, 0.628], ["C", "2i", 0.3222, 0.2228, 0.4105], ["C", "2i", 0.3684, 0.2246, 0.5421], ["C", "2i", 0.3863, 0.7339, 0.2727], ["C", "2i", 0.4201, 0.7414, 0.409], ["C", "2i", 0.4459, 0.2379, 0.8092], ["C", "2i", 0.4898, 0.2481, 0.953], ["C", "2i", 0.4918, 0.2561, 0.326], ["O", "2i", 0.007, 0.2975, 0.1055], ["O", "2i", 0.0585, 0.1542, 0.8161], ["O", "2i", 0.2, 0.1904, 0.6243], ["O", "2i", 0.3232, 0.6242, 0.0015], ["O", "2i", 0.3422, 0.1273, 0.02]], "relaxed_in": "r²SCAN+rVV10", "starting_structure": "a measured one from the Crystallography Open Database"}, "ground_state": {"method": "r²SCAN+rVV10", "program": "dft", "energy_above_hull_meV_per_atom": 192, "magnetic_order": "ferromagnetic", "kind_of_order_is_decided_in_this_method": false}, "notes_on_the_results": {"notes": ["By Löwdin's projections, Mn's d orbitals hold 5.21 electrons, and dxy + dx²−y² − (dxz + dyz)/2 − dz² is +0.04, with z along the axis of Vzz. These counts move charge from anions to cations, so they compare only between sites with like neighbours, and to about 0.03 electron. A positive imbalance makes Vzz more positive, but uneven p orbitals, which aren't counted, often outweigh it.", "Where the asymmetry is near 1, Vzz's sign and axis say little.", "The remaining notes are on the crystal's structure and ground state.", "Its volume ends 6% smaller than in the measured structure from which it began. The calculation leaves out thermal and zero-point expansion.", "The magnetic order is undecided, since the lowest states are too close to rank with confidence.", "The gap depends on the order: in r²SCAN+rVV10 and on the same k-points, another state, with opposed spins and no net moment, has a gap that is 0.06 eV wider."]}, "run_times": {"this_property": ["r²SCAN+rVV10 single point with electric field gradients (45 atoms, 120 k-points, spin-polarised): 78 s on 16 vCPUs (AMD EPYC).", "r²SCAN+rVV10 single point (45 atoms, 120 k-points, spin-polarised): 80 s on 16 vCPUs (AMD EPYC).", "Together these used 42 vCPU-minutes."]}}